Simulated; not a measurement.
{"formula": "La2Bi", "space_group": "I4/mmm", "property": "phonon-limited electrical resistivity", "method": {"name": "An attempt at harmonic phonons and their coupling to each spin's electrons by linear response in PBEsol, without spin–orbit coupling", "program": "dft", "known_error": "It leaves out magnons and disorder of the spins, and in our tests it gave 0.24 to 0.79 times the measured resistivities of seven magnets that are ordered at 300 K, and Fe's current a polarisation of 21%, against 77% measured in a film (arXiv:2412.20531)."}, "notes": ["It's in PBEsol since the DFT code's linear response in r²SCAN doesn't take magnets."], "caution": "The crystal's structure or ground state is in some doubt; see the notes after the results.", "structure": {"cell": {"a": 4.661, "c": 18.698}, "sites": [["La", "4c", 0, 0.5, 0], ["La", "4e", 0, 0, 0.1815], ["Bi", "4e", 0, 0, 0.3636]], "relaxed_in": "r²SCAN+rVV10", "starting_structure": "a calculated one from the Materials Project"}, "values": {"resistivity_300K_microohm_cm": null}, "ground_state": {"method": "r²SCAN+rVV10", "program": "dft", "energy_above_hull_meV_per_atom": 0, "magnetic_order": "ferromagnetic"}, "notes_on_the_results": {"notes": ["No value is given. PBEsol loses its moments, so the response would be of another state than the ground state's. Either state may be the real one.", "The remaining notes are on the crystal's structure and ground state.", "DFT often gives a metal weak moments that the real one lacks, so this one's may not be real."]}, "run_times": {"this_property": ["PBEsol single point, 3 runs (6 atoms): from 14 s (512 k-points) to 29 s (512 k-points, spin-polarised) on 4 vCPUs (AMD EPYC), summing to 58 s.", "PBEsol relaxation (6 atoms, 243 k-points, spin-polarised, 5 steps): 25 s on 4 vCPUs (AMD EPYC).", "Together these used 5.5 vCPU-minutes."]}}